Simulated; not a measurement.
{"formula": "Na2Sn(OH)6", "space_group": "R-3", "property": "electronic permittivity and Born charges", "method": {"name": "HSE06 perturbation theory, with the ions held, on the structure from r²SCAN+rVV10", "program": "dft", "known_error": "In our tests of HSE06 on 19 crystals without moments, the electronic permittivity was typically 2% from the measured one, and at worst 35% too low, but no tested crystal was molecular or hydrogen-bonded."}, "notes": ["The indices and the reflectance, at normal incidence, hold well below the gap and above the vibrations, and the polarisability is by Clausius and Mossotti's relation. A single permittivity is a mean over directions, and the single index and the reflectance follow from the mean electronic permittivity. The principal indices are listed lowest first, and the birefringence is their spread.", "Tensors have x along a and y in the plane of a and b, and a Born tensor is that of the atom at its site's listed position, with a row for each direction of the field.", "The values leave out spin–orbit coupling.", "The remaining notes are on the crystal's structure and ground state.", "A real form can lie above another if it is made at high pressure or temperature. DFT can also misrank two forms, as r²SCAN puts rutile above anatase, and hcp Co above bcc.", "The gap in r²SCAN+rVV10 is typically 20 to 30% too narrow, by our tests."], "caution": "Some of these results are doubtful; see the notes after them.", "values": {"electronic_permittivity": 2.46, "refractive_index": 1.57, "principal_refractive_indices": [1.569, 1.569, 1.571], "birefringence": 0.002, "reflectance_below_the_gap": 0.049, "electronic_polarisability_Å3_per_formula_unit": 10.9, "electronic_permittivity_tensor": [[2.46, 0, 0], [0, 2.46, 0], [0, 0, 2.47]], "born_charges_e": [{"site": "Na", "mean": 1.07, "tensor": [[1.12, 0, 0], [0, 1.12, 0], [0, 0, 0.99]]}, {"site": "Sn", "mean": 3.7, "tensor": [[3.53, -0.02, 0], [0.02, 3.53, 0], [0, 0, 4.04]]}, {"site": "O", "mean": -1.38, "tensor": [[-1.31, 0.18, 0.22], [0.17, -1.42, -0.3], [0.19, -0.22, -1.4]]}, {"site": "H", "mean": 0.4, "tensor": [[0.51, 0.06, -0.04], [0.06, 0.3, 0.08], [0.01, -0.02, 0.4]]}]}, "measured": ["Measured: refractive index 1.582 (hexagonal, single crystal, at 589 nm, along c).", "Measured: refractive index 1.568 (hexagonal, single crystal, at 589 nm, in the basal plane).", "Measured: refractive index 1.582 (at 589 nm, greatest principal value)."], "structure": {"cell": {"a": 5.875, "c": 13.922}, "sites": [["Na", "6c", 0, 0, 0.333], ["Sn", "3a", 0, 0, 0], ["O", "18f", 0.0017, 0.296, 0.0813], ["H", "18f", 0.039, 0.2787, 0.1476]], "relaxed_in": "r²SCAN+rVV10", "starting_structure": "a measured one from the Crystallography Open Database"}, "ground_state": {"method": "r²SCAN+rVV10", "program": "dft", "energy_above_hull_meV_per_atom": 8, "magnetic_order": "none"}, "notes_on_the_results": {"notes": ["The structure's stability wasn't tested in HSE06. In r²SCAN+rVV10 a vibration at Γ is imaginary, at 63i cm⁻¹.", "The remaining notes are on the crystal's structure and ground state.", "The crystal lies 8 meV per atom above another structure of this formula, one from OQMD in space group P-3."]}, "run_times": {"this_property": ["HSE06 single point (15 atoms, 3×3×3 k-mesh): 8 s on 16 vCPUs (AMD EPYC).", "HSE06 DFPT permittivity and Born charges with their ground state (15 atoms, 3×3×3 k-mesh, further k-points of its own for the field's response): 39 s on 16 vCPUs (Intel Xeon).", "Together these used 13 vCPU-minutes."]}}